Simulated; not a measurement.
{"formula": "CaLa2BiO6", "space_group": "R3", "property": "band gap and magnetic moments under pressure", "method": {"name": "r²SCAN, from cells of slightly less and more volume with the shape and atoms relaxed, at 0 K", "program": "dft", "known_error": "In our tests of r²SCAN on nine mostly stiff crystals without moments, the gap's dE/d ln V was on average 1.0 eV from the measured one and its dE/dP 7 meV per GPa, though a soft crystal's error per GPa can be many times that, and those tests say nothing of a magnet's slopes."}, "notes": ["The slopes leave out spin–orbit coupling, which can change them.", "The remaining notes are on the crystal's structure and ground state.", "r²SCAN can choose the wrong magnetic order, or give one to a crystal that really has none."], "caution": "Some of these results are doubtful; see the notes after them.", "values": {"gap_slope_with_pressure_meV_per_GPa": 0.4, "gap_slope_with_log_volume_eV": -0.03, "least_direct_gap_slope_with_log_volume_eV": -0.37, "log_moment_slope_with_log_volume": 0.21, "hydrostatic_bulk_modulus_GPa": 86.9}, "structure": {"cell": {"a": 6.061, "c": 15.104}, "sites": [["Ca", "3a", 0, 0, 0], ["La", "3a", 0, 0, 0.2275], ["La", "3a", 0, 0, 0.7276], ["Bi", "3a", 0, 0, 0.5043], ["O", "9b", 0.0239, 0.7328, 0.6024], ["O", "9b", 0.0293, 0.3048, 0.1062]], "relaxed_in": "r²SCAN", "starting_structure": "a calculated one from the Alexandria database"}, "ground_state": {"method": "r²SCAN", "program": "dft", "energy_above_hull_meV_per_atom": 97, "band_gap_eV": 0.52, "band_gap_with_spin_orbit_eV": 0.52, "magnetic_order": "antiferromagnetic", "kind_of_order_is_decided_in_this_method": false}, "notes_on_the_results": {"notes": ["With 2% less and more volume (steps of 0.02 in ln V), and the shape and atoms relaxed, in the same magnetic order, the pressure changes by +1.78 and −1.69 GPa, which is a bulk modulus of 86.9 GPa. Each 1% of volume changes a by 0.15% and c by 0.70%.", "The r²SCAN gap changes by +1 meV when squeezed and by 0 meV when stretched, so dE/d ln V is −0.03 eV and dE/dP is 0.4 meV per GPa.", "The least direct gap changes by +8 meV when squeezed and by −7 meV when stretched, so its dE/d ln V is −0.37 eV and its dE/dP is 4.2 meV per GPa.", "The integral of the spin density's size, which is 0.11 μB per atom, changes by −0.40% when squeezed and by +0.42% when stretched, so d ln m/d ln V is 0.21.", "A slope of under 1 eV in the volume is within the method's error, so even its sign is unsure.", "The remaining notes are on the crystal's structure and ground state.", "The magnetic order is undecided, since the lowest states are too close to rank with confidence.", "The gap depends on the order: in r²SCAN and on the same k-points, another state, with a net moment of 1.0 μB per formula unit, has a gap that is 0.27 eV narrower.", "Where a spin is spread over several atoms, as here, the gap in r²SCAN was typically about half of HSE06's in our tests.", "By the formula's charges, its Bi has a partly filled s shell, so in the real crystal those ions may split into two valences, and have no moments. In our tests the lowest forms of BaBiO₃, SrBiO₃ and BiO₂ had two Bi sites and no moments."]}, "run_times": {"this_property": ["r²SCAN relaxation in a fixed cell, 5 runs (20 atoms, 108 k-points, spin-polarised): from 18 s (4 steps) to 58 s (5 steps) on 16 vCPUs, summing to 2.8 min.", "r²SCAN single point with band energies, 3 runs (20 atoms, 108 k-points, bands at 27 k-points, spin-polarised): 32 to 44 s each on 16 vCPUs (Intel Xeon), summing to 1.9 min.", "Together these used 75 vCPU-minutes."]}}